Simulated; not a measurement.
{"formula": "EuRu4Sb12", "space_group": "Im-3", "property": "Mössbauer parameters", "of": {"nucleus": "99Ru"}, "method": {"name": "r²SCAN", "program": "dft", "known_error": "In our tests its isomer shifts missed 11 measured ones by 0.06 mm/s on average, of a range of 1.9."}, "notes": ["The parameters are for atoms at rest. Velocities are for the γ ray of 89.4 keV. The coupling is eQVzz, for the excited level's tabulated quadrupole moment Q of +231 mb (Stone, IAEA, INDC(NDS)-0833, 2021).", "The hyperfine field rests on the calculated magnetic order, leaves out its orbital and dipolar parts, which can be as large, and isn't given as a value. In our tests on two oxides, with parallel spins, it was 0.9 and 2.9 times the measured one.", "The isomer shift is against Ru metal, from the density at the nucleus by a straight line that is fitted to the measured shifts of 11 sites. Four of those are complex ions, which we calculated in salts of our own choice. We haven't compared this nucleus's calculated couplings with measured ones.", "Spin–orbit coupling is left out, which can move the gradients at and beside Eu and Sb. In our tests it moved some heavy elements' by next to nothing, and Bi's in Bi₂Se₃ by over half.", "The gradients are those of the magnetic state, whose order, uneven filling of the orbitals or slight distortion can give a site a gradient or an asymmetry that the structure's symmetry forbids.", "The remaining notes are on the crystal's structure and ground state.", "r²SCAN puts Eu's filled 4f levels too high, which narrows the gap of a compound of divalent Eu or closes it, and its volume can be 5% too small.", "r²SCAN can choose the wrong magnetic order in a metal."], "caution": "The crystal's structure or ground state is in some doubt; see the notes after the results.", "values": {"sites": {"Ru": {"isomer_shift_mm_per_s": -0.51, "quadrupole_coupling_mm_per_s": 0.46, "Vzz_1e21_V_per_m2": 5.89, "asymmetry": 0, "Vzz_axis": "along ⟨111⟩", "contact_hyperfine_field_T": null}}}, "structure": {"cell": {"a": 9.341}, "sites": [["Eu", "2a", 0, 0, 0], ["Ru", "8c", 0.25, 0.25, 0.25], ["Sb", "24g", 0, 0.1581, 0.3421]], "relaxed_in": "r²SCAN", "starting_structure": "a calculated one from the Materials Project"}, "ground_state": {"method": "r²SCAN", "program": "dft", "energy_above_hull_meV_per_atom": 0, "magnetic_order": "ferromagnetic", "kind_of_order_is_decided_in_this_method": false}, "notes_on_the_results": {"notes": ["At Ru the calculation gives a contact hyperfine field of −0.7 T, counted as positive along the crystal's net spin moment.", "By Löwdin's projections, Ru's d orbitals hold 7.64 electrons, and dxy + dx²−y² − (dxz + dyz)/2 − dz² is 0.00, with z along the axis of Vzz. These counts move charge from anions to cations, so they compare only between sites with like neighbours, and to about 0.03 electron. A positive imbalance makes Vzz more positive, but uneven p orbitals, which aren't counted, often outweigh it.", "The remaining notes are on the crystal's structure and ground state.", "The magnetic order is undecided, since the lowest states are too close to rank with confidence."]}, "run_times": {"this_property": ["r²SCAN single point with electric field gradients, 2 runs (17 atoms, spin-polarised): 48 s (6×6×6 k-mesh) and 73 s (8×8×8 k-mesh) on 16 vCPUs (AMD EPYC).", "r²SCAN single point (17 atoms, 6×6×6 k-mesh, spin-polarised): 60 s on 16 vCPUs (AMD EPYC).", "Together these used 48 vCPU-minutes."]}}